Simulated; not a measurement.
{"formula": "AgZn2AlSe4", "space_group": "I-42m", "property": "point defect", "of": {"defect": "Mn on Zn's site"}, "method": {"name": "DD-RSH-CAM supercell at one k-point, with the atoms held where r²SCAN left them after a search in PBEsol, and corrected for its size", "program": "VASP 6.6.1, with our DFT code for the band gap and the permittivities, and pydefect 0.10.1 for the correction", "known_error": "Only four levels of V to Ni in semiconductors were checked, which were 0.5 eV from measured ones on average and up to 1.2."}, "notes": ["Charges from +3 to −1 were calculated, in a supercell of 48 atoms whose images lie 10.8 Å apart. There, at one mean-value k-point, away from Γ, VASP relaxed 26 defect structures with PBEsol, and then, with r²SCAN, the best at each charge that the defect held. A relaxation stops, often at its first step in the second functional, once it is predicted to gain under 4 meV more in the first or 8 meV in the second, and that gain is counted. One that runs out of steps may have up to 50 meV left. The size correction (after Kumagai and Oba) uses a static permittivity of 9.0 to 9.3 by axis.", "VASP then ran DD-RSH-CAM on four of the defect's structures and on the perfect cell, with the atoms held. Those are the states that were stable in r²SCAN or might become so, with any other spin that lay lowest in PBEsol but that neither of the two could hold, and the hybrid hasn't tested any other charge. The valence-band top is the perfect cell's highest level, moved by r²SCAN's step from its k-point to the true top, and the gap of 2.8 eV is DD-RSH-CAM's by our DFT code. DD-RSH-CAM's share of exact exchange falls from 100% at short range to 16% at long range, which is the inverse of the crystal's electronic permittivity, and is half way between at 0.4 Å.", "Where Mn has a partly filled d or f shell, its levels are less sure, since its structures and spins come from semilocal functionals, and a hybrid too can misplace such a shell.", "Only the nearest neighbours are listed, so longer bonds may be left out.", "The remaining notes are on the crystal's structure and ground state.", "r²SCAN puts Cu's and Ag's filled d levels too high, so such a compound's gap is typically 0.6 to 1.1 eV too narrow, and can close."], "values": {"host_band_gap_eV": 2.84, "stable_charges": [0], "transition_levels": []}, "structure": {"cell": {"a": 5.813, "c": 11.202}, "sites": [["Ag", "2a", 0, 0, 0], ["Zn", "4d", 0, 0.5, 0.25], ["Al", "2b", 0, 0, 0.5], ["Se", "8i", 0.2328, 0.2328, 0.3714]], "relaxed_in": "r²SCAN", "starting_structure": "a calculated one, made by putting other elements into a structure from the Materials Project or the Crystallography Open Database and relaxing it with the learned potential PET-OMat"}, "ground_state": {"method": "r²SCAN", "program": "our DFT code", "energy_above_hull_meV_per_atom": 10, "magnetic_order": "none"}, "notes_on_the_results": {"notes": ["The defect is neutral at every Fermi level, with no level found in the gap. No positive state was found to be stable in the gap (though the crossing (+1/0) lies only 0.04 eV inside the valence band). No negative state was found to be stable in the gap.", "Counting from the valence-band top, the study from r²SCAN's energies, in HSE06's gap of 2.2 eV, has no level in the gap.", "At a charge of 0, with five unpaired electrons and 99% of the atoms' spin on one Mn, it has 4 Se at 2.54 Å, where Zn had 4 Se at 2.47 Å.", "In DD-RSH-CAM some of the charge is in a band at a charge of +3, so that state is left out."]}, "run_times": {"this_property": ["Our DFT code, r²SCAN DFPT permittivity and Born charges with their ground state (8 atoms, 75 k-points, 7×7×7 k-mesh for the density and further k-points of its own for the field's response): 2.0 min on 4 vCPUs (AMD EPYC).", "Our DFT code, RPA@r²SCAN dielectric matrix at one q-point with its ground state (8 atoms, 4 k-points, 789 empty bands, 150 eV screening cutoff): 9 s on 16 vCPUs (AMD EPYC).", "Our DFT code, DD-RSH-CAM single point (8 atoms, 75 k-points): 40 s on 16 vCPUs (AMD EPYC).", "Our DFT code, DD-RSH-CAM's screened stand-in single point with band energies (8 atoms, 75 k-points, bands at 3 k-points): 47 s on 16 vCPUs (AMD EPYC).", "Our DFT code, r²SCAN single point (8 atoms, 75 k-points): 8 s on 4 vCPUs (Intel Xeon Platinum 8488C).", "Our DFT code, HSE06 single point with band energies (8 atoms, 75 k-points, bands at 3 k-points): 44 s on 16 vCPUs (Intel Xeon).", "Our DFT code, r²SCAN single point with band energies (8 atoms, 5×5×5 k-mesh, bands at 4 k-points): 10 s on 4 vCPUs (Intel Xeon).", "Our DFT code, r²SCAN DFPT Γ-point phonons, permittivity and Born charges with their ground state (8 atoms, 75 k-points, 7×7×7 k-mesh for the density and further k-points of its own for the field's response): 45 s on 16 vCPUs (AMD EPYC).", "pydefect, finite-size charge corrections, 30 runs: 1 to 2 s each on 4 vCPUs (AMD EPYC), summing to 57 s.", "Its runs, timed or not, include those on the perfect crystal, and the semilocal search for the defect's structures."]}}